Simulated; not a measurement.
{"formula": "TiNbO4", "space_group": "Cmmm", "property": "orbital make-up of the electronic states", "method": {"name": "r²SCAN+U (U = 1.4 eV on Ti), with Löwdin's projections of the states", "program": "our DFT code", "known_error": "In our tests on eleven compounds of Cr to Ni, VASP's U, which acts on other orbitals than our DFT code's, gave the d states 1 to 9 points more of the valence edge, in one made the lowest empty state another band's, and moved the d states' centre up by up to 0.4 eV and the anion's p down by up to 0.6 in the five where those were compared, while another choice of orbitals often changes a share by 10 to 60% of itself."}, "notes": ["Our DFT code projects the states on free atoms' orbitals, made orthogonal by Löwdin's method, and our own script averages over energy, so counts and shares are approximate.", "A shell's centre is the mean energy of the middle 80% of its filled states, over all its element's atoms, and its marks are the means around their 10% and 90% points. Its count includes its share of the bonds, so a formally empty shell has one too.", "What a shell has below the lowest energy that is counted, as in the 2s bands of N, O and F, is left out, so its count can be short.", "Energies are from the Fermi level, and states are counted down to −12 eV. A shell may have gaps between its marks, so its centre is a mean and needn't be a level. Weight in a distant band can pull a mark far out, and the centre too.", "The U lowers the filled states of the shell that it acts on and raises the empty ones, so these figures depend on its size.", "Densities of states are of both spins, and are converged to about 5%, except beside narrow peaks and in dips. Those at the Fermi level are averaged over about 0.1 eV, so beside a steep edge they take in its tail.", "The rest of the states lies in shells that aren't named, such as most elements' outer s, or in no orbital, as between the atoms. Most metals' empty p shells aren't projected on, so their neighbours' counts and shares take in part of that weight.", "The remaining notes are on the crystal's structure and ground state.", "r²SCAN+U can choose the wrong magnetic order, or give one to a crystal that really has none.", "A U can give moments to a compound with one d electron that really has none, as it does the metal SrVO₃, and VO₂, whose ions really pair."], "caution": "The crystal's structure or ground state is in some doubt; see the notes after the results.", "values": {"filled_shells": {"Ti 3d": {"electrons_per_atom": 2.0, "centre_eV": -4.73, "lower_mark_eV": -7.5, "upper_mark_eV": -0.3}, "Nb 4d": {"electrons_per_atom": 2.6, "centre_eV": -6.29, "lower_mark_eV": -7.9, "upper_mark_eV": -1.4}, "O 2p": {"electrons_per_atom": 4.9, "centre_eV": -5.51, "lower_mark_eV": -7.5, "upper_mark_eV": -3.8}}, "states_at_the_fermi_level_per_eV_per_atom": 0.25, "mean_states_per_eV_per_atom_in_ranges_from_the_fermi_level": {"−1.5 to 0 eV": 0.11, "−0.3 to 0 eV": 0.24, "0 to 0.3 eV": 0.25, "0 to 1.5 eV": 0.69}, "shares_at_the_fermi_level_percent": {"Nb 4d": 47, "Ti 3d": 35, "O 2p": 15, "the rest": 3}, "states_at_the_fermi_level_per_eV_per_atom_of_its_element": {"Ti 3d": 0.53, "Nb 4d": 0.72, "O 2p": 0.056}}, "structure": {"cell": {"a": 6.586, "b": 6.742, "c": 3.044}, "sites": [["Ti", "2a", 0, 0, 0], ["Nb", "2c", 0.5, 0, 0.5], ["O", "4h", 0.1956, 0, 0.5], ["O", "4i", 0, 0.3031, 0]], "relaxed_in": "r²SCAN+U (U = 1.4 eV on Ti)", "starting_structure": "a calculated one from the Materials Project"}, "ground_state": {"method": "r²SCAN+U", "program": "our DFT code", "energy_above_hull_meV_per_atom": 22, "magnetic_order": "ferromagnetic"}, "notes_on_the_results": {"notes": ["Within 1.5 eV of the Fermi level the density of states, per eV and atom and averaged over about 0.1 eV, is highest (1.12) at +1.25 eV. Unaveraged, it is under 0.002, as in a gap or a very light band, from about −2.83 to −0.88 eV.", "The remaining notes are on the crystal's structure and ground state.", "The crystal lies 22 meV per atom above another structure of this formula, one from Alexandria in space group C2/m.", "The electrons with a U may settle in several states, and this is the lowest that a search found in this cell.", "The crystal comes out as a metal with its U, which suits insulators: a U favours moments, and an order of charges or orbitals that would open a gap can be missed."]}, "run_times": {"this_property": ["Our DFT code, r²SCAN+U single point with density of states (6 atoms, 768 k-points, 4,312-point k-mesh for the density of states, spin-polarised): 26 s on 16 vCPUs (AMD EPYC)."]}}